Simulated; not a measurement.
{"formula": "Sn2TeS3", "space_group": "C2/m", "property": "point defect", "of": {"defect": "interstitial Te"}, "method": {"name": "HSE06 supercell at one k-point, with the atoms held where r²SCAN+rVV10 left them after a search in PBEsol, and corrected for its size", "program": "VASP 6.6.1, with our DFT code for the band gap and the permittivities, and pydefect 0.10.1 for the correction"}, "notes": ["Charges from 0 to −2 were calculated, in a supercell of 48 atoms whose images lie 11.8 Å apart. There, at one mean-value k-point, away from Γ, VASP relaxed twelve defect structures with PBEsol, and then, with r²SCAN+rVV10, the best at each charge that the defect held. A relaxation stops, often at its first step in the second functional, once it is predicted to gain under 4 meV more in the first or 8 meV in the second, and that gain is counted. One that runs out of steps may have up to 50 meV left. The size correction (after Kumagai and Oba) uses a static permittivity of 8 to 20 by axis.", "VASP then ran HSE06 on one of the defect's structures and on the perfect cell, with the atoms held. Those are the states that were stable in r²SCAN or might become so, and the hybrid hasn't tested any other charge. The valence-band top is the perfect cell's highest level, moved by r²SCAN's step from its k-point to the true top, and the gap of 1.1 eV is HSE06's by our DFT code. These values leave out spin–orbit coupling, which hardly changes the ground state's gap.", "Only its likeliest places were calculated, so a lower one may have been missed. Only the nearest neighbours are listed, so longer bonds may be left out.", "The remaining notes are on the crystal's structure and ground state.", "Without spin–orbit coupling, a narrow gap in r²SCAN+rVV10 of a compound of Sb, Te, Hg or Tl can be too wide as well as too narrow."], "caution": "The crystal's structure or ground state is in some doubt; see the notes after the results.", "structure": {"cell": {"a": 12.514, "b": 7.539, "c": 9.026, "beta": 133.59}, "sites": [["Sn", "4g", 0, 0.2456, 0], ["Sn", "4i", 0.2509, 0, 0.4963], ["Te", "4i", 0.4339, 0, 0.1658], ["S", "4i", 0.0287, 0, 0.8306], ["S", "8j", 0.2196, 0.2469, 0.6673]], "relaxed_in": "r²SCAN+rVV10", "starting_structure": "a calculated one from the Open Quantum Materials Database"}, "values": {"host_band_gap_eV": 1.06, "stable_charges": [0], "further_charges_may_be_stable": true, "transition_levels": []}, "ground_state": {"method": "r²SCAN+rVV10", "program": "our DFT code", "energy_above_hull_meV_per_atom": 40, "magnetic_order": "none"}, "notes_on_the_results": {"notes": ["The defect is neutral at every Fermi level, with no level found in the gap. No positive state was found to be stable in the gap. No negative state was found to be stable in the gap.", "Counting from the valence-band top, the study from r²SCAN+rVV10's energies, in the same gap, has no level in the gap.", "At a charge of 0, it has 3 S at 2.55 to 3.29 Å, 2 Te at 2.78 to 3.39 Å and 1 Sn at 2.81 Å, and one Te atom has moved 0.8 Å away from it.", "No run was made at a positive charge, since the search stops where PBEsol shows no level of the defect's own for more holes, so such a state isn't ruled out.", "The remaining notes are on the crystal's structure and ground state.", "The crystal's relaxation moved far from the starting structure.", "The crystal's relaxation began in space group P-1 with 12 atoms in the primitive cell, and ended within 0.03 Å of the higher symmetry of space group C2/m."], "on_the_method": {"known_error": "This sort of defect wasn't checked systematically, but donors' levels deeper than 0.1 eV were 0.3 eV from measured ones on average, and anion vacancies' 0.5 eV."}}, "run_times": {"this_property": ["Our DFT code, r²SCAN single point (12 atoms, 36 k-points): 10 s on 4 vCPUs (AMD EPYC).", "Our DFT code, r²SCAN single point (12 atoms, 5×5×5 k-mesh): 8 s on 16 vCPUs (AMD EPYC).", "Our DFT code, r²SCAN single point with band energies, 2 runs (12 atoms, 80 k-points): 12 s (bands at 53 k-points) and 18 s (bands at 247 k-points) on 16 vCPUs (AMD EPYC).", "Our DFT code, r²SCAN single point with band energies (12 atoms, 4×4×4 k-mesh, bands at 4 k-points): 14 s on 4 vCPUs (AMD EPYC).", "Our DFT code, HSE06 single point with band energies (12 atoms, 4×4×4 k-mesh, bands at 4 k-points): 2.6 min on 32 vCPUs (Intel Xeon).", "Our DFT code, r²SCAN DFPT Γ-point phonons, permittivity and Born charges with their ground state (12 atoms, 80 k-points, further k-points of its own for the field's response): 73 s on 16 vCPUs (AMD EPYC).", "pydefect, finite-size charge corrections, 4 runs: 2 s each on 4 vCPUs (Intel Xeon), summing to 8 s.", "Its runs, timed or not, include those on the perfect crystal, and the semilocal search for the defect's structures."]}}